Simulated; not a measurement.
{"formula": "Sr2Au3In5", "space_group": "Cmc2_1", "property": "plasma frequency and Fermi velocity", "method": {"name": "r²SCAN", "program": "The DFT code and BoltzTraP2 26.3.1", "known_error": "In our tests on 28 metals, its plasma frequencies missed the measured ones by 13% in the median and were mostly too high, most of all in the magnets Fe and FeSn, at 1.7 and 2.6 times the measured."}, "notes": ["BoltzTraP2 interpolated the bands from 1347 irreducible k-points. The sums over the Fermi surface are at 300 K, without spin–orbit coupling. The plasma frequency is Drude's, unscreened. All electrons are taken to have one mean free path λ, which isn't calculated. Correlations that make electrons heavier are left out."], "structure": {"cell": {"a": 4.738, "b": 27.347, "c": 7.56}, "sites": [["Sr", "4a", 0, 0.019, 0], ["Sr", "4a", 0, 0.3247, 0.0479], ["Au", "4a", 0, 0.1087, 0.7396], ["Au", "4a", 0, 0.2737, 0.5563], ["Au", "4a", 0, 0.4516, 0.791], ["In", "4a", 0, 0.1007, 0.3521], ["In", "4a", 0, 0.2079, 0.2548], ["In", "4a", 0, 0.2063, 0.8525], ["In", "4a", 0, 0.377, 0.5124], ["In", "4a", 0, 0.4467, 0.1759]], "relaxed_in": "r²SCAN", "starting_structure": "a calculated one from the Alexandria database"}, "values": {"plasma_frequency_eV": 3.72, "rms_fermi_velocity_1e5_m_per_s": 5.8, "resistivity_times_mean_free_path_1e-16_ohm_m2": 22.1, "lowest_plasma_frequency_eV": 2.61, "highest_plasma_frequency_eV": 4.63, "resistivity_times_mean_free_path_along_best_axis_1e-16_ohm_m2": 15.0, "resistivity_times_mean_free_path_along_worst_axis_1e-16_ohm_m2": 46.1}, "ground_state": {"method": "r²SCAN", "program": "dft", "energy_above_hull_meV_per_atom": 13, "magnetic_order": "none"}, "notes_on_the_results": {"notes": ["The plasma frequency is 4.63 eV along a, 3.66 along c and 2.61 along b, with a root mean square of 3.72. On their own k-mesh, these sums have 0.39 states per eV and atom at the Fermi level.", "The resistivity times λ is 15.0 × 10⁻¹⁶ Ω m² along a, 21.1 along c and 46.1 along b, with a harmonic mean of 22.1."]}, "run_times": {"this_property": ["r²SCAN single point with band energies, 10 runs (20 atoms, 120 k-points): from 23 s (bands at 40 k-points) to 2.2 min (bands at 320 k-points) on 16 vCPUs, summing to 15 min.", "BoltzTraP2, band interpolation and Boltzmann transport, 5 runs (20 atoms, 10 bands): from 3 s (96 irreducible k-points) to 12 s (1,347 irreducible k-points) on 4 vCPUs (AMD EPYC), summing to 30 s.", "Together these used 4.1 vCPU-hours."]}}